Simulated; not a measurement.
{"formula": "Ca2CuRh3O8", "space_group": "Cm", "property": "phonon spectrum", "method": {"name": "harmonic phonons by finite displacements in r²SCAN", "program": "The DFT code for the forces and phonopy 4.13 for the dynamical matrices, with our own scripts for the force constants, their interpolation and the sums", "known_error": "In our tests of r²SCAN on magnetic insulators, mostly with a U, the highest optical frequency at Γ, without any longitudinal shift, was typically 1% from the measured one and at worst 35% (17 crystals), and the entropy, which lacks the spins' part, up to 22% too low (4). Those tests had phonopy's usual interpolation, and not this one, which hasn't been tested against measurement. It's least sure for the softest sound waves, which it can make too stiff or too soft, and so for the displacements, above all in layers, chains or molecules."}, "notes": ["The force constants are from frozen waves at 6 distinct wavevectors, on a superlattice that is at least 12 Å across.", "The sums over the modes are given whether or not the crystal survives to each temperature, and leave out anharmonicity, thermal expansion and the spins' part.", "An instability between the calculated wavevectors could be missed, as could a weak one to a uniform strain.", "The Debye temperature is that of a Debye spectrum with the same mean frequency, and can lie far from the usual one, which rests on the sound waves.", "Wavevectors q are in the reciprocal axes of the conventional cell.", "The remaining notes are on the crystal's structure and ground state.", "r²SCAN binds monovalent Cu in oxides too weakly against divalent Cu and the metal, by about 0.1 eV for each Cu atom in our test against measurement. So it makes Cu₂O unstable against CuO and Cu, though the real one is stable.", "r²SCAN can choose the wrong magnetic order, or give one to a crystal that really has none."], "caution": "Some of these results are doubtful; see the notes after them.", "structure": {"cell": {"a": 10.469, "b": 6.286, "c": 6.589, "beta": 125.25}, "sites": [["Ca", "2a", 0, 0, 0], ["Ca", "2a", 0.3694, 0, 0.1086], ["Cu", "2a", 0.5632, 0, 0.7154], ["Rh", "2a", 0.0025, 0, 0.4966], ["Rh", "4b", 0.2531, 0.2513, 0.4999], ["O", "2a", 0.2424, 0, 0.6918], ["O", "2a", 0.2635, 0, 0.3161], ["O", "2a", 0.738, 0, 0.6872], ["O", "2a", 0.7651, 0, 0.3114], ["O", "4b", 0.0205, 0.2206, 0.2967], ["O", "4b", 0.4952, 0.2788, 0.7114]], "relaxed_in": "r²SCAN", "starting_structure": "a calculated one from the Alexandria database"}, "values": {"has_imaginary_modes": false, "highest_frequency_cm-1": 624, "optical_frequencies_at_gamma_cm-1": [108, 150, 154, 162, 163, 170, 180, 195, 211, 243, 249, 279, 304, 308, 341, 358, 361, 401, 407, 422, 431, 431, 437, 443, 444, 460, 476, 481, 486, 496, 507, 507, 523, 540, 552, 560, 576, 589, 620], "frequencies_at_zone_boundary_cm-1": {"q = (0, 0, 1/2)": [46, 49, 91, 105, 112, 141, 164, 175, 191, 207, 209, 221, 241, 242, 264, 297, 303, 345, 353, 358, 400, 403, 423, 432, 439, 441, 442, 457, 463, 474, 476, 488, 495, 506, 509, 526, 542, 556, 559, 574, 589, 624], "q = (1, 0, 1/2)": [63, 77, 97, 127, 128, 131, 142, 169, 183, 193, 221, 224, 231, 238, 250, 269, 280, 329, 347, 374, 389, 411, 420, 425, 440, 447, 448, 449, 470, 472, 484, 512, 514, 519, 527, 534, 539, 545, 567, 571, 589, 618], "q = (1/2, 1/2, 0)": [72, 77, 100, 120, 124, 139, 158, 166, 187, 197, 219, 223, 231, 234, 236, 274, 291, 329, 356, 370, 389, 407, 415, 426, 434, 440, 448, 459, 468, 479, 493, 504, 508, 516, 522, 524, 542, 549, 559, 580, 586, 618], "q = (1/2, 1/2, 1/2)": [76, 91, 102, 109, 117, 162, 168, 183, 187, 200, 205, 219, 228, 236, 253, 268, 288, 309, 358, 367, 396, 405, 415, 426, 437, 442, 448, 459, 470, 477, 492, 504, 507, 518, 520, 525, 544, 550, 566, 578, 586, 604], "q = (1, 0, 0)": [80, 84, 112, 113, 129, 147, 169, 174, 183, 186, 203, 205, 227, 231, 261, 285, 286, 310, 358, 376, 389, 404, 415, 426, 436, 444, 447, 453, 472, 473, 481, 512, 513, 520, 527, 534, 545, 548, 569, 570, 585, 608]}, "dispersion_cm-1": {"(ζ, 0, 0)": {"ζ = 0": [0, 0, 0, 108, 150, 154, 162, 163, 170, 180, 195, 211, 243, 249, 279, 304, 308, 341, 358, 361, 401, 407, 422, 431, 431, 437, 443, 444, 460, 476, 481, 486, 496, 507, 507, 523, 540, 552, 560, 576, 589, 620], "ζ = 1/2*": [51, 52, 97, 106, 137, 142, 159, 167, 177, 184, 199, 216, 237, 243, 274, 294, 294, 334, 350, 364, 398, 404, 424, 424, 433, 440, 446, 451, 465, 475, 481, 506, 506, 514, 518, 526, 545, 548, 562, 573, 587, 618], "ζ = 1": [80, 84, 112, 113, 129, 147, 169, 174, 183, 186, 203, 205, 227, 231, 261, 285, 286, 310, 358, 376, 389, 404, 415, 426, 436, 444, 447, 453, 472, 473, 481, 512, 513, 520, 527, 534, 545, 548, 569, 570, 585, 608]}, "(0, ζ, 0)": {"ζ = 0": [0, 0, 0, 108, 150, 154, 162, 163, 170, 180, 195, 211, 243, 249, 279, 304, 308, 341, 358, 361, 401, 407, 422, 431, 431, 437, 443, 444, 460, 476, 481, 486, 496, 507, 507, 523, 540, 552, 560, 576, 589, 620], "ζ = 1/2*": [66, 83, 97, 122, 132, 155, 163, 172, 177, 182, 203, 214, 228, 238, 264, 273, 293, 321, 360, 363, 398, 403, 413, 426, 433, 444, 452, 457, 468, 476, 491, 505, 509, 512, 523, 528, 539, 553, 558, 579, 587, 612], "ζ = 1": [80, 84, 112, 113, 129, 147, 169, 174, 183, 186, 203, 205, 227, 231, 261, 285, 286, 310, 358, 376, 389, 404, 415, 426, 436, 444, 447, 453, 472, 473, 481, 512, 513, 520, 527, 534, 545, 548, 569, 570, 585, 608]}, "(0, 0, ζ)": {"ζ = 0": [0, 0, 0, 108, 150, 154, 162, 163, 170, 180, 195, 211, 243, 249, 279, 304, 308, 341, 358, 361, 401, 407, 422, 431, 431, 437, 443, 444, 460, 476, 481, 486, 496, 507, 507, 523, 540, 552, 560, 576, 589, 620], "ζ = 1/4*": [25, 28, 76, 112, 131, 132, 165, 170, 182, 189, 205, 218, 244, 246, 274, 300, 305, 347, 354, 358, 401, 405, 423, 432, 437, 438, 443, 449, 460, 476, 480, 487, 496, 507, 508, 525, 541, 554, 558, 575, 589, 622], "ζ = 1/2": [46, 49, 91, 105, 112, 141, 164, 175, 191, 207, 209, 221, 241, 242, 264, 297, 303, 345, 353, 358, 400, 403, 423, 432, 439, 441, 442, 457, 463, 474, 476, 488, 495, 506, 509, 526, 542, 556, 559, 574, 589, 624]}}, "density_of_states": {"bin_width_cm-1": 40, "percent_of_modes": [0, 3, 6, 6, 9, 7, 6, 4, 4, 4, 10, 12, 10, 9, 6, 2]}, "mean_frequency_cm-1": 356, "mean_frequency_by_element_cm-1": {"Ca": 229, "Cu": 171, "Rh": 250, "O": 451}, "debye_temperature_of_the_mean_frequency_K": 683, "widest_gap_cm-1": 15, "branch_groups": [{"branches": 20, "range_cm-1": [0, 377], "kinetic_energy_percent": {"Rh": 36, "Ca": 28, "O": 21, "Cu": 14}}, {"branches": 21, "range_cm-1": [386, 589], "kinetic_energy_percent": {"O": 89}}, {"branches": 1, "range_cm-1": [604, 624], "kinetic_energy_percent": {"O": 93}}], "zero_point_energy_meV_per_atom": 66.2, "vibrational_free_energy_meV_per_atom": {"50 K": 66, "100 K": 65, "200 K": 57, "298 K": 41, "600 K": -42, "1000 K": -208}, "vibrational_entropy_J_per_K_mol_atoms": {"50 K": 1.1, "100 K": 4.2, "200 K": 11.6, "298 K": 18.4, "600 K": 33.5, "1000 K": 45.6}, "isochoric_heat_capacity_J_per_K_mol_atoms": {"50 K": 2.4, "100 K": 6.9, "200 K": 14.8, "298 K": 19.1, "600 K": 23.2, "1000 K": 24.3}, "isochoric_specific_heat_at_298_K_J_per_g_K": 0.462, "mean_on_site_force_constant_N_per_m": {"Ca": 146, "Cu": 152, "Rh": 490, "O": 205}, "rms_displacement_along_one_axis_at_298_K_Å": {"Ca": 0.089, "Cu": 0.093, "Rh": 0.066, "O": 0.083}, "rms_displacement_along_one_axis_at_0_K_Å": {"Ca": 0.048, "Cu": 0.045, "Rh": 0.031, "O": 0.053}, "rms_displacement_by_axis_at_298_K_Å": {"Ca": {"a": 0.093, "b": 0.091, "c": 0.08}, "Cu": {"a": 0.087, "b": 0.07, "c": 0.1}, "Rh": {"a": 0.062, "b": 0.061, "c": 0.069}, "O": {"a": 0.081, "b": 0.079, "c": 0.084}}}, "ground_state": {"method": "r²SCAN", "program": "dft", "energy_above_hull_meV_per_atom": 69, "magnetic_order": "antiferromagnetic"}, "notes_on_the_results": {"notes": ["For the interpolation, each force constant is shared among its pair's periodic images, with weights that fall as the seventh power of their distance, and the shares are then adjusted to meet Born and Huang's conditions of rotational invariance and zero stress. That leaves the modes at the superlattice's own wavevectors as they were calculated.", "With so small a gap the electrons are smeared by 0.15 eV, as a metal's are, which can put some of them across it.", "The band gap in r²SCAN is too small for Born charges, so the LO–TO splitting is left out near Γ, and the top of each band of modes may be too low. So may the highest frequency, and any gap between the bands may be too wide or not be real.", "The zone's boundary is listed only where a wave doubles the cell. The softest mode there has 62% of its kinetic energy on Rh and 23% on O, and moves the atoms mostly along a.", "The forces are those of its calculated antiferromagnetic order at 0 K.", "The dispersion's lines are in the reciprocal axes of the conventional cell, and run from Γ up to the wave that doubles the primitive cell. A point with * is interpolated, which is least sure for the lowest branches, and can make a real mode imaginary, or an imaginary one real. Without the LO–TO splitting, its longitudinal modes may be too low at ζ = 0, and any interpolated point is less sure.", "The remaining notes are on the crystal's structure and ground state.", "The crystal's relaxation began in space group R3m with 14 atoms in the primitive cell, and didn't keep that symmetry.", "Without a U, the gap in r²SCAN of a compound with moments on an open d shell can be several times too narrow.", "The ground state leaves out spin–orbit coupling, which is strong on Rh, and can change or remove the moments, and with them the order and any gap."]}, "run_times": {"this_property": ["r²SCAN single point, 212 runs (spin-polarised): from 28 s (28 atoms, 108 k-points) to 2.4 min (56 atoms, 54 k-points) on 16 vCPUs, summing to 4.0 h.", "phonopy, phonon spectrum and thermal properties from given force constants (14 atoms): 2 s on 4 vCPUs (AMD EPYC).", "phonopy, phonon spectrum and thermal properties from given force constants (14 atoms): 3 s on 1 vCPU (Intel Xeon).", "phonopy, phonon density of states from given force constants (14 atoms): 1 s on 1 vCPU (Intel Xeon).", "phonopy, phonon dispersion from given force constants (14 atoms): 1 s on 1 vCPU (Intel Xeon).", "Together these used 63 vCPU-hours."]}}